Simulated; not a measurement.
{"title": "I* + H* → HI(g), at the two atoms of one dimer (Ge–I and Ge–H) on Ge(001)-2×1", "sort": "recombinative desorption", "process": "epitaxy on Ge from the vapour, or its doping, pretreatment or contamination", "equation": "I* + H* → HI(g)", "surface": "Ge(001)-2×1: rows of dimers, eight to a cell. It is clean but for the reacting site. The site is the two atoms of one dimer (Ge and Ge), of which the first bears I and the second H. In the equation, * marks a group on the surface.", "series": [{"series": "recombinative desorption, as the reaction changes (crystal: Ge; face: (001)-2×1; cover of the other sites: none; site: the two atoms of one dimer)", "what_changes": "the reaction", "here": "I* + H* → HI(g), at the two atoms of one dimer (Ge–I and Ge–H)"}, {"series": "recombinative desorption, as the crystal changes (reaction: I* + H* → HI(g); face: (001)-2×1; cover of the other sites: none; site: the two atoms of one dimer)", "what_changes": "the crystal", "here": "Ge, at the two atoms of one dimer (Ge–I and Ge–H)"}, {"series": "recombinative desorption, as the face changes (reaction: I* + H* → HI(g); crystal: Ge; cover of the other sites: none)", "what_changes": "the face", "here": "(001)-2×1, at the two atoms of one dimer (Ge–I and Ge–H)"}, {"series": "recombinative desorption, as the cover of the other sites changes (reaction: I* + H* → HI(g); crystal: Ge; face: (001)-2×1; at the two atoms of one dimer (Ge–I and Ge–H))", "what_changes": "the cover of the other sites", "here": "none"}, {"series": "recombinative desorption, as the site changes (reaction: I* + H* → HI(g); crystal: Ge; face: (001)-2×1; cover of the other sites: none)", "what_changes": "the site", "here": "at the two atoms of one dimer (Ge–I and Ge–H)"}, {"series": "recombinative desorption, as the site's atoms change (reaction: I* + H* → HI(g); crystal: Ge; face: (001)-2×1; cover of the other sites: none; site: the two atoms of one dimer)", "what_changes": "the site's atoms", "here": "at the two atoms of one dimer (Ge–I and Ge–H)"}], "method": {"slab": "The slab has 7 atomic layers, and was built at the bulk's r²SCAN+rVV10 lattice constants. Its lowest two layers are held, as is the underside's ending of H. The top's reconstruction and cover were chosen, and weren't tested against others. For this record DFT relaxed all but the 64 held atoms of the slab's 146 (Ge₁₁₂H₃₃I), in a periodic cell of 16.00 by 16.00 Å at 90° (2.56 nm²) that is 25 Å high.", "dft": "Plane-wave PAW DFT in our DFT code, with a cutoff of 510 eV (around which the plane waves fade out), the single k-point (0.25, 0.25), Gaussian smearing of 0.02 eV and a dipole correction. Each gas is one molecule in a box, at the same cutoff. Structures were converged on r²SCAN+rVV10's own forces, to 0.03 eV/Å unless a doubt says otherwise, by our optimiser, in which a learned potential only chooses the next point. Each energy is then a single point with a search for lower electronic states, magnetic ones included. The values in HSE06-D3(BJ), rev-vdW-DF2 and RPBE are such single points on r²SCAN+rVV10's structures, and not those methods' own minima or saddles. RPBE has no dispersion term, so can put a state that dispersion binds, as it does a large adsorbed molecule, far too high.", "search": "Paths were searched with the potential PET-MAD (PET-MAD-S 1.6, learned from r²SCAN without spin), with D3(BJ) added. From 3 choices of reacting atoms it relaxed 189 poses with the bonds half made, tried to climb from 4 of them to saddles, and drove the bonds from 20 other starts, and found 15 paths, repeats included. 2 of the lowest paths were then tried in DFT. The record gives one that runs downhill from the gas if there is one, and otherwise the lowest, preferring those without side reactions. A lower path, or another reaction altogether, may exist.", "zero_point_terms": "They are harmonic, from the vibrations of 8 atoms at and around the reacting bonds, with all the others held. Each is for r²SCAN+rVV10's own states, and needn't suit a method whose value is between others."}, "known_errors": ["This sort of step missed our check against measurements. Against 6 measured barriers to the desorption of H₂ from Si, Ge and diamond, and of HCl and HBr from Ge, with zero-point terms added and the lowest of our mechanisms for each, r²SCAN+rVV10 was off by 0.33 eV on average (15% of their mean size), and too high in 4. On the same structures the error was 0.34 eV (15%) in HSE06-D3(BJ), 0.43 eV (19%) in rev-vdW-DF2, 0.49 eV (21%) in RPBE. Of 8 differences over 0.3 eV between those cases, r²SCAN+rVV10 had the right sign in 8, and was off by 0.63 eV (39%) on average. Most of the references rest on desorption peaks with an assumed prefactor, and are uncertain by about 15%. The largest misses, on diamond, are each for one mechanism. ", "In 94 random steps of this kind, a second search with two to four times the tries found a path more than 0.1 eV lower, or one with no barrier, in 6, where barriers averaged 1.0 eV. Six slower ones hadn't ended, and neither search can find a mechanism that wasn't among its routes.", "On our structures, mostly of non-metals, VASP's single points repeated 133 of r²SCAN+rVV10's barriers to 0.008 eV on average (1% of their mean size), and 159 reaction energies to 0.012 eV (1%). A finer k-mesh moved such values by under 0.01 eV on average (under 1%), and by 0.17 eV at most.", "Energies are electronic ones, extrapolated to no smearing, with no zero-point, thermal or entropy terms and no spin–orbit coupling. They hold for this slab and coverage, and the slab's size wasn't varied for this case."], "doubts": ["Some of these results are doubtful; see the notes after them."], "reacting_bonds": {"site_and_mechanism": "the two groups join and leave", "bonds_to_form": ["I145–H146"], "bonds_to_break": ["Ge12–H146"], "pairs_that_the_search_drew_together": ["Ge11–H146"], "bonds_free_to_break_or_stay": ["Ge11–I145"]}, "outcome": "No saddle was found. The atoms were dragged into the product's bonding, and fell out of it when they were let go. So as far as it was followed, the step needs only the rise to the products apart. The rest of the way to the gas wasn't calculated.", "values": [{"quantity": "rise with no saddle", "definition": "The energy of the products apart less that of the surface before the step. r²SCAN+rVV10 found no saddle on the way. The other methods didn't test for one.", "eV": {"r²SCAN+rVV10": 2.24, "HSE06-D3(BJ)": 2.28, "rev-vdW-DF2": 1.86, "RPBE": 1.51}, "agreement": "The slab's 3 methods with dispersion span 0.42 eV, or 19% of r²SCAN+rVV10's value.", "zero_point_term_to_add_eV": {"r²SCAN+rVV10": -0.08}}, {"quantity": "reaction energy", "definition": "The energy of the products apart less that of the surface before the step. It's negative where the step releases energy. The surface after is the lowest of 3 relaxed forms.", "eV": {"r²SCAN+rVV10": 2.24, "HSE06-D3(BJ)": 2.28, "rev-vdW-DF2": 1.86, "RPBE": 1.51}, "agreement": "The slab's 3 methods with dispersion agree on the sign, and span 0.42 eV, or 19% of r²SCAN+rVV10's value. RPBE, without dispersion, has the same sign as r²SCAN+rVV10.", "zero_point_term_to_add_eV": {"r²SCAN+rVV10": -0.08}}], "states": {"about": "All of these are r²SCAN+rVV10's, unless a key names another method. An atom's number is its place in the cell, and a bonded neighbour is any atom within about 1.3 times the sum of the covalent radii, which at a saddle can be a mere contact. Energies count from the surface before the step, with any arriving gas far away. Stiff vibrations are the harmonic ones above 1300 cm⁻¹, of the atoms around the reacting bonds alone. Bader's charges are left out where their basins were doubtful, and on a slab with covalent bonds between like atoms, where their signs can mislead. Löwdin's are on another scale, and are too positive by the electrons that their orbitals miss, as their mean shows. A slab's gap and edges are those of the whole thin slab at its k-points, surface states and underside included, so they aren't the material's own. Those points omit Γ, so they can overstate even the slab's gap, and serve only to compare states. Where a molecule has no bound empty level, its LUMO is a state of its box. The dipole is the whole cell's, and is positive where its positive end is on top.", "in_order": [{"state": "the surface before the step", "is": "a minimum", "energy_eV": 0.0, "lengths_Å": {"I145–H146": 4.04, "Ge12–H146": 1.54, "Ge11–H146": 3.28, "Ge11–I145": 2.56}, "stiff_vibrations_per_cm": [2055], "bonded_neighbours_Å": {"Ge11": "Ge23 2.46, Ge27 2.46, Ge12 2.51, I145 2.56", "Ge12": "H146 1.54, Ge28 2.46, Ge24 2.46, Ge11 2.51", "I145": "Ge11 2.56", "H146": "Ge12 1.54"}, "loewdin_charges_e": {"Ge11": 0.15, "Ge12": 0.09, "I145": -0.14, "H146": -0.01, "mean of all atoms": 0.03}, "gap_eV": {"r²SCAN+rVV10": 0.75, "HSE06-D3(BJ)": 1.11}, "band_edges_from_the_vacuum_eV": {"r²SCAN+rVV10": {"highest_filled": -5.26, "lowest_empty": -4.5}, "HSE06-D3(BJ)": {"highest_filled": -5.37, "lowest_empty": -4.26}}, "dipole_e_Å": -0.27}, {"state": "the path's start", "is": "a minimum", "energy_eV": 0.0, "lengths_Å": {"I145–H146": 4.09, "Ge12–H146": 1.54, "Ge11–H146": 3.29, "Ge11–I145": 2.56}}, {"state": "the path's end", "is": "no minimum, but the point to which the atoms were dragged", "energy_eV": 2.26, "lengths_Å": {"I145–H146": 1.62, "Ge12–H146": 3.44, "Ge11–H146": 4.04, "Ge11–I145": 4.31}}, {"state": "the surface after the step", "is": "a minimum", "bonded_neighbours_Å": {"Ge11": "Ge27 2.44, Ge23 2.44, Ge12 2.53", "Ge12": "Ge28 2.53, Ge24 2.53, Ge11 2.53"}, "loewdin_charges_e": {"Ge11": 0.2, "Ge12": -0.09, "mean of all atoms": 0.03}, "gap_eV": {"r²SCAN+rVV10": 0.72, "HSE06-D3(BJ)": 1.07}, "band_edges_from_the_vacuum_eV": {"r²SCAN+rVV10": {"highest_filled": -5.14, "lowest_empty": -4.41}, "HSE06-D3(BJ)": {"highest_filled": -5.23, "lowest_empty": -4.15}}, "dipole_e_Å": -0.1}, {"state": "the leaving gas", "is": "a molecule of HI", "lengths_Å": {"I145–H146": 1.61}, "stiff_vibrations_per_cm": [2321], "bonded_neighbours_Å": {"I145": "H146 1.61", "H146": "I145 1.61"}, "loewdin_charges_e": {"I145": -0.04, "H146": 0.11, "mean of all atoms": 0.04}, "homo_lumo_gap_eV": {"r²SCAN+rVV10": 5.61, "HSE06-D3(BJ)": 6.19}}]}, "structures": {"about": "Positions in Å of the reacting groups and the atoms that hold them, with the vacuum along +z. The slab is periodic in its plane, so two bonded atoms may be printed a cell apart. The minima and saddles are r²SCAN+rVV10's.", "the path's start": "Ge11 8.83 8.00 15.26; Ge12 11.34 8.00 15.30; Ge23 8.10 6.00 14.04; Ge24 11.89 5.91 14.13; Ge27 8.10 10.00 14.04; Ge28 11.89 10.10 14.13; I145 7.73 8.00 17.57; H146 11.74 8.00 16.79", "the surface after the step": "Ge11 8.99 8.00 14.91; Ge12 11.38 8.00 15.74; Ge23 8.09 5.87 14.13; Ge24 11.91 6.13 14.13; Ge27 8.09 10.13 14.13; Ge28 11.91 9.87 14.13"}, "notes_on_the_results": {"doubts": ["Another proposed path, which might be lower, came to nothing in DFT. The path has a hump, at which no saddle was found."]}, "run_times": ["relaxations with the learned potential PET-MAD and D3(BJ) (146 atoms): 45 s on 8 vCPUs (AMD EPYC).", "r²SCAN+rVV10 relaxation in our DFT code, with the learned potential PET-MAD choosing the steps, 5 runs (144 to 146 atoms): 106 to 248 s each on 16 vCPUs (AMD EPYC, Intel Xeon).", "r²SCAN+rVV10 single point in our DFT code, with a search for lower electronic states, 8 runs (144 to 146 atoms): 188 to 1,331 s each on 16 vCPUs (AMD EPYC, Intel Xeon).", "search for the step's paths with the learned potential PET-MAD and D3(BJ) (146 atoms): 4,247 s on 16 vCPUs (AMD EPYC).", "r²SCAN+rVV10 search for saddles and their ends in our DFT code, with the learned potential PET-MAD choosing the steps (146 atoms): 15,622 s on 16 vCPUs (AMD EPYC).", "r²SCAN+rVV10 relaxation of a molecule in our DFT code, with the learned potential PET-MAD choosing the steps (2 atoms): 13 s on 8 vCPUs (AMD EPYC).", "r²SCAN+rVV10 single point of a molecule in our DFT code, with a search for lower electronic states (2 atoms): 16 s on 8 vCPUs (AMD EPYC).", "rev-vdW-DF2 single point of a molecule in our DFT code, with a search for lower electronic states (2 atoms): 29 s on 8 vCPUs (Intel Xeon).", "RPBE single point of a molecule in our DFT code, with a search for lower electronic states (2 atoms): 16 s on 8 vCPUs (Intel Xeon).", "HSE06-D3(BJ) single point of a molecule in our DFT code, with a search for lower electronic states (2 atoms): 32 s on 8 vCPUs (Intel Xeon).", "rev-vdW-DF2 single point in our DFT code, with a search for lower electronic states, 2 runs (144 to 146 atoms): 129 to 314 s each on 16 vCPUs (AMD EPYC, Intel Xeon).", "RPBE single point in our DFT code, with a search for lower electronic states, 2 runs (144 to 146 atoms): 130 to 542 s each on 16 vCPUs (AMD EPYC, Intel Xeon).", "HSE06-D3(BJ) single point in our DFT code, with a search for lower electronic states (146 atoms): 40 s on one H100.", "HSE06-D3(BJ) single point in our DFT code, with a search for lower electronic states (144 atoms): 38 s on one H200.", "r²SCAN+rVV10 force constants by finite differences in our DFT code, 2 runs (144 to 146 atoms): 1,012 to 2,473 s each on 16 vCPUs (AMD EPYC, Intel Xeon).", "r²SCAN+rVV10 force constants by finite differences in our DFT code (2 atoms): 60 s on 8 vCPUs (Intel Xeon)."]}